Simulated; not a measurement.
{"formula": "Rb2Te3", "space_group": "Pnma", "property": "point defect", "of": {"defect": "Br on Te's site", "site": ["Te", "4c", 0.0139, 0.25, 0.7024]}, "method": {"name": "r²SCAN+rVV10 supercell at one k-point, searched from several starting structures in PBEsol, corrected for its size, and set against HSE06's band edges", "program": "VASP 6.6.1, with our DFT code for the band edges and the permittivity, and pydefect 0.10.1 for the correction", "known_error": "Twenty donors' levels were 0.15 eV from measured ones on average, but the seven deeper than 0.1 eV were 0.4 off and the worst 1.4, and localised holes were up to 0.8 eV too deep; formation energies were 0.5 eV off for Schottky and Frenkel pairs, nearly all in halides, and a like calculation of neutral oxygen vacancies was 0.8 eV off."}, "notes": ["Charges from +1 to −1 were calculated, in a supercell of 60 atoms whose images lie 10.6 Å apart. There, at one mean-value k-point, away from Γ, VASP relaxed 13 defect structures with PBEsol, and then, with r²SCAN+rVV10, the best at each charge that the defect held. A relaxation stops, often at its first step in the second functional, once it is predicted to gain under 4 meV more in the first or 8 meV in the second, and that gain is counted. One that runs out of steps may have up to 50 meV left. The size correction (after Kumagai and Oba) uses a static permittivity of 5.3 to 17.6 by axis. Of three sites it is on the one that is lowest at a charge of +1, by 0.00 and 0.95 eV in PBEsol. Its other charges were started only there, and on another site its levels may differ.", "Br₂ is taken as no richer than at 1000 K and 1 bar, and all else is at 0 K.", "The remaining notes are on the crystal's structure and ground state.", "Without spin–orbit coupling, a narrow gap in r²SCAN+rVV10 of a compound of Sb, Te, Hg or Tl can be too wide as well as too narrow."], "caution": "Some of these results are doubtful; see the notes after them.", "values": {"host_band_gap_eV": 1.39, "stable_charges": [1, 0, -1], "transition_levels": [{"charges": "+1/0", "above_valence_band_eV": 0.58, "below_conduction_band_eV": 0.8}, {"charges": "0/-1", "above_valence_band_eV": 0.64, "below_conduction_band_eV": 0.75, "kind": "hole localised at the defect"}], "formation_energy_with_fermi_level_at_valence_band_top_eV": {"+1": 0.33, "0": 0.91, "-1": 1.55}, "formation_energy_with_fermi_level_in_mid_gap_eV": 0.86, "growth_for_these_energies": {"favours_the_defect": "most", "chemical_potentials_from_elements_at_0_K_eV": {"Br": -1.89, "Te": -0.07}, "in_equilibrium_with": ["solid Rb₂Te₅ from the Materials Project", "solid RbBr from the Materials Project"]}, "unpaired_electrons": {"+1": 0, "0": 1, "-1": 0}}, "structure": {"cell": {"a": 16.203, "b": 10.618, "c": 4.646}, "sites": [["Rb", "8d", 0.1234, 0.0314, 0.2188], ["Te", "4c", 0.0139, 0.25, 0.7024], ["Te", "4c", 0.2413, 0.25, 0.7822], ["Te", "4c", 0.376, 0.25, 0.1744]], "relaxed_in": "r²SCAN+rVV10", "starting_structure": "a measured one from the Crystallography Open Database"}, "ground_state": {"method": "r²SCAN+rVV10", "program": "our DFT code", "energy_above_hull_meV_per_atom": 0, "magnetic_order": "none"}, "notes_on_the_results": {"notes": ["Aligned by the mean electrostatic potential, HSE06's valence-band top lies 0.29 eV below r²SCAN+rVV10's, and its conduction-band bottom 0.18 eV above r²SCAN+rVV10's, whose gap is 0.92 eV with the supercell's settings. These values leave out spin–orbit coupling, which hardly changes the ground state's gap. Unless it is said below, a deep level stays put while those edges move, so its depth changes by that edge's shift.", "At the level (0/−1) the hole is localised on a bonded pair of Te that were 3.05 Å apart. Its energy is taken from the orbital that it empties, in the distorted cell with that orbital filled, since r²SCAN would spread it out, and moves with the valence-band top from r²SCAN to HSE06. In our tests holes that spread this far over their neighbours came out 0.2 to 0.3 eV too deep in a cell of the usual size.", "At a charge of +1, it has 3 Te at 3.30 to 3.87 Å and 6 Rb at 3.60 to 3.66 Å, where Te had 3 Te at 2.84 to 3.70 Å and 6 Rb at 3.68 to 3.78 Å. At a charge of −1, it has 6 Rb at 3.53 to 3.57 Å and 3 Te at 3.65 to 4.27 Å, where Te had 3 Te at 2.84 to 3.70 Å and 4 Rb at 3.68 to 3.74 Å, and one Te atom has moved 1.4 Å away from the defect's site. At a charge of 0 the defect has the localised hole. It is shared by two Te that were already bonded, and hold 30% and 15% of its orbital. Their bond lengthens from 3.05 to 3.07 Å. The first Te's 6 bonds to Rb, of 3.58 to 3.87 Å, change by between −0.05 and +0.24 Å.", "The following capture's numbers are only for information, and aren't settled, since the carrier is loosely trapped, and in GaN such a one's emission came out 0.8 eV too low. At a charge of 0 the defect can capture an electron from the conduction-band bottom, which frees 0.75 eV. The atoms then move, by 8.3 amu^½ Å in mass-weighted distance, and give 0.38 eV to phonons, so the emission peaks at 0.37 eV. Of that relaxation, 0.08 eV is the correction for the cell's size, mostly for the ions' polarisation beyond it. The motion and its forces are only those within the cell. By the forces that set off that motion, the phonons' mean energy is 10 meV, and so the Huang–Rhys factor is 39. That makes the band 0.14 eV wide at half its height in the cold, and 0.33 eV at 300 K. The two states' parabolas cross 0.09 eV up, which is the classical barrier to capture without light. Any error in HSE06's gap passes into these energies.", "The charge 0 is stable by only 0.03 eV, which is within this method's error, so it may not be stable at all. Only the nearest neighbours are listed, so longer bonds may be left out."]}, "run_times": {"this_property": ["Our DFT code, r²SCAN single point, 2 runs (20 atoms): 14 s (16 k-points) and 23 s (48 k-points) on 4 vCPUs.", "Our DFT code, r²SCAN single point with band energies, 4 runs (20 atoms, 36 k-points): from 42 s (bands at 4 k-points) to 93 s (bands at 19 k-points) on 4 vCPUs, summing to 5.1 min.", "Our DFT code, HSE06 single point with band energies (20 atoms, 10 k-points, bands at 4 k-points): 2.5 min on 32 vCPUs (Intel Xeon).", "Our DFT code, r²SCAN single point with band energies (20 atoms, 30 k-points, bands at 4 k-points): 60 s on 4 vCPUs (Intel Xeon).", "Our DFT code, r²SCAN DFPT Γ-point phonons, permittivity and Born charges with their ground state (20 atoms, 36 k-points, 108-point k-mesh for the density and further k-points of its own for the field's response): 11 min on 16 vCPUs (Intel Xeon).", "pydefect, finite-size charge corrections, 30 runs: 2 to 8 s each on 4 vCPUs (AMD EPYC), summing to 1.7 min.", "Its runs, timed or not, include those on the perfect crystal, and any on an element, but not those behind its hull of competing phases."]}}